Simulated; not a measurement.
{"formula": "NaRu(PO4)2", "space_group": "R-3", "property": "orbital make-up of the electronic states", "method": {"name": "r²SCAN, with Löwdin's projections of the states", "program": "our DFT code", "known_error": "In our tests on 61 crystals, our DFT code and VASP agreed within 0.05 eV on a centre and 1 point on a share nine times in ten, but another choice of orbitals often changes a share by 10 to 60% of itself, and typically moves a centre by 0.1 eV, or by 0.3 for an early metal's d and 0.7 for a metal's p."}, "notes": ["Our DFT code projects the states on free atoms' orbitals, made orthogonal by Löwdin's method, and our own script averages over energy, so counts and shares are approximate.", "A shell's centre is the mean energy of the middle 80% of its filled states, over all its element's atoms, and its marks are the means around their 10% and 90% points. Its count includes its share of the bonds, so a formally empty shell has one too.", "What a shell has below the lowest energy that is counted, as in the 2s bands of N, O and F, is left out, so its count can be short.", "Energies are from the valence-band top, and states are counted down to −12 eV. A shell may have gaps between its marks, so its centre is a mean and needn't be a level. Weight in a distant band can pull a mark far out, and the centre too.", "The shares of the highest filled and the lowest empty state are means over any states that are degenerate with them. Those within 0.3 eV can differ, since a flatter band nearby can outweigh that state.", "The rest of the states lies in shells that aren't named, such as most elements' outer s, or in no orbital, as between the atoms. Most metals' empty p shells aren't projected on, so their neighbours' counts and shares take in part of that weight.", "The remaining notes are on the crystal's structure and ground state.", "r²SCAN can choose the wrong magnetic order, or give one to a crystal that really has none."], "caution": "The crystal's structure or ground state is in some doubt; see the notes after the results.", "structure": {"cell": {"a": 4.735, "c": 23.452}, "sites": [["Na", "3a", 0, 0, 0], ["Ru", "3b", 0, 0, 0.5], ["P", "6c", 0, 0, 0.2397], ["O", "6c", 0, 0, 0.3029], ["O", "18f", 0.015, 0.374, 0.8818]], "relaxed_in": "r²SCAN", "starting_structure": "a calculated one, made by putting other elements into a structure from the Materials Project or the Crystallography Open Database and relaxing it with the learned potential PET-OMat"}, "values": {"filled_shells": {"Ru 4d": {"electrons_per_atom": 5.6, "centre_eV": -4.36, "lower_mark_eV": -8.4, "upper_mark_eV": -0.6}, "P 3p": {"electrons_per_atom": 1.1, "centre_eV": -5.33, "lower_mark_eV": -7.9, "upper_mark_eV": -2.0}, "O 2p": {"electrons_per_atom": 4.9, "centre_eV": -3.3, "lower_mark_eV": -7.3, "upper_mark_eV": -0.8}}, "shares_within_0.3_eV_of_the_valence_band_top_percent": {"O 2p": 72, "Ru 4d": 26, "P 3p": 1, "the rest": 2}, "shares_within_0.3_eV_of_the_conduction_band_bottom_percent": {"Ru 4d": 63, "O 2p": 32, "P 3p": 1, "the rest": 4}, "shares_of_the_highest_filled_state_percent": {"O 2p": 73, "Ru 4d": 25, "the rest": 2}, "shares_of_the_lowest_empty_state_percent": {"Ru 4d": 71, "O 2p": 23, "P 3p": 2, "the rest": 3}}, "ground_state": {"method": "r²SCAN", "program": "our DFT code", "energy_above_hull_meV_per_atom": 53, "magnetic_order": "antiferromagnetic"}, "notes_on_the_results": {"notes": ["The remaining notes are on the crystal's structure and ground state.", "A non-collinear magnetic order, of which none was calculated, is likely to be lower.", "Without a U, the gap in r²SCAN of a compound with moments on an open d shell can be several times too narrow.", "The ground state leaves out spin–orbit coupling, which is strong on Ru, and can change or remove the moments, and with them the order and any gap."]}, "run_times": {"this_property": ["Our DFT code, r²SCAN single point with density of states (24 atoms, 112 k-points, 588-point k-mesh for the density of states, spin-polarised): 2.0 min on 16 vCPUs (Intel Xeon)."]}}